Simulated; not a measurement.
{"formula": "Zr3Al4C6", "space_group": "R-3m", "property": "thermal expansion", "method": {"name": "the quasi-harmonic approximation to first order (Grüneisen's relation), by finite displacements in r²SCAN", "program": "The DFT code for the forces and stresses, with our own scripts for the phonons and their sums", "known_error": "In our test of r²SCAN on 24 metals, mostly elements, the mean coefficient near 300 K was typically 10% from the measured one, and nine in ten were within 27%, while along an axis r²SCAN and PBEsol differed by up to 7 × 10⁻⁶/K in seven metals, and by 17 in a layered one."}, "notes": ["The phonons are frozen waves at 2 special wavevectors, in supercells of up to 52 atoms, with the crystal pulled and pushed by up to 0.8%.", "The modes and the stiffness are kept as at 0 K, so above 300 K a real crystal's coefficient usually rises further than these do.", "The full quasi-harmonic approximation, which lets the crystal soften as it swells and here, as a simplification, takes each frequency as a straight line in the strain, is no surer than the first order.", "The listed modes are at the volume of 0 K, and their Grüneisen parameters are for pressure from all sides. A single mode's is less sure than a group's, above all at a low frequency.", "In a metal the axes are much less sure than their mean.", "Left out are defects, melting and other changes of phase, and any anharmonicity beyond the modes' shift with strain.", "A mean coefficient is over the directions, and at one temperature unless a range is named. The bulk moduli are Reuss's bound. Those at 0 and 300 K are the static lattice's at those temperatures' volumes, so they have only the softening that comes from swelling. The modes are grouped by frequency, and their Grüneisen parameters are weighted by heat capacity. Those, the thermal pressures and any compliances are at the volume of 0 K with zero-point motion, and the mean coefficient is the thermal pressure over three times the modulus there.", "Wavevectors q are in the reciprocal axes of the conventional cell.", "The remaining notes are on the crystal's structure and ground state.", "A measured crystal that otherwise matches it is reported with a distortion to a lower symmetry, which the calculated one lacks."], "values": {"mean_linear_expansion_at_300_K_1e-6_per_K": 5.9, "expansion_by_axis_at_300_K_1e-6_per_K": {"a": 4.9, "b": 4.9, "c": 7.8}, "thermal_pressure_by_axis_at_300_K_MPa_per_K": {"a": 3.2, "b": 3.2, "c": 3.9}, "compliances_at_0_K_per_TPa": {"S11 + S12": 2.09, "S13": -0.43, "S33": 2.7}, "mean_linear_expansion_by_temperature_1e-6_per_K": {"100 K": 2.0, "200 K": 4.4, "300 K": 5.9, "400 K": 6.7, "500 K": 7.2, "700 K": 7.7, "1000 K": 7.9, "1300 K": 8.0}, "mean_linear_expansion_from_300_to_1000_K_1e-6_per_K": 7.4, "fully_quasi_harmonic_expansion_at_300_K_1e-6_per_K": 6.0, "mean_gruneisen_parameter_at_300_K": 1.42, "mean_frequency_by_third_of_the_modes_cm-1": {"lowest": 192, "middle": 409, "highest": 647}, "gruneisen_parameter_by_third_of_the_modes": {"lowest": 1.6, "middle": 1.2, "highest": 1.4}, "part_of_mean_expansion_by_third_of_the_modes_1e-6_per_K": {"lowest": 2.8, "middle": 1.8, "highest": 1.3}, "thermal_pressure_at_300_K_MPa_per_K": 3.4, "zero_point_swelling_percent_of_volume": 0.72, "volume_at_300_K_Å3_per_atom": 12.31, "density_at_300_K_g_per_cm3": 4.71, "static_bulk_modulus_GPa": 199, "bulk_modulus_at_0_K_GPa": 194, "bulk_modulus_at_300_K_GPa": 192, "heat_capacity_at_constant_pressure_at_300_K_J_per_K_mol_atoms": 18.0, "specific_heat_at_300_K_J_per_g_K": 0.515, "electrons_part_of_heat_capacity_J_per_K_mol_atoms": 0.1, "calculated_wavevectors": [{"at": "q = (0, 0, 3/4)", "percent_of_zone": 25.0, "modes_as_cm-1_and_gruneisen_parameter": [[27, 0.7], [27, 0.7], [46, 1.4], [83, 1.2], [83, 1.2], [120, 1.3], [120, 1.3], [138, 1.2], [154, 1.9], [154, 1.9], [208, 1.66], [208, 1.66], [211, 1.19], [224, 1.2], [224, 1.2], [276, 0.8], [276, 0.8], [281, 1.24], [335, 1.89], [373, 1.25], [406, 0.91], [423, 2.0], [423, 2.0], [460, 1.85], [460, 1.85], [490, 1.41], [513, 1.9], [513, 1.9], [521, 1.73], [521, 1.73], [548, 1.26], [597, 1.09], [650, 1.03], [712, 1.47], [712, 1.47], [715, 1.56], [724, 1.38], [724, 1.38], [802, 1.38]]}, {"at": "q = (0, 1/2, 1/4)", "percent_of_zone": 75.0, "modes_as_cm-1_and_gruneisen_parameter": [[163, 2.3], [164, 2.4], [170, 2.32], [177, 2.0], [190, 2.13], [203, -0.05], [207, 1.77], [238, 1.25], [244, 2.01], [256, 1.51], [270, 1.06], [271, 1.89], [288, 0.82], [296, 1.25], [337, 1.37], [352, 0.85], [361, 0.51], [373, 1.35], [386, 1.14], [449, 1.57], [465, 1.4], [481, 0.93], [488, 1.27], [491, 1.52], [508, 1.27], [516, 1.31], [517, 1.86], [519, 1.79], [553, 0.99], [562, 1.14], [598, 1.32], [639, 1.36], [659, 1.2], [694, 1.57], [720, 1.48], [725, 1.45], [734, 1.51], [768, 1.24], [769, 1.32]]}]}, "measured": ["Measured on Zr3Al4C6 (R3m): volume 11.97 Å³/atom (diffraction)."], "structure": {"cell": {"a": 3.34, "c": 49.188}, "sites": [["Zr", "3a", 0, 0, 0], ["Zr", "6c", 0, 0, 0.3885], ["Al", "6c", 0, 0, 0.148], ["Al", "6c", 0, 0, 0.2314], ["C", "6c", 0, 0, 0.0837], ["C", "6c", 0, 0, 0.192], ["C", "6c", 0, 0, 0.3055]], "relaxed_in": "r²SCAN", "starting_structure": "a measured one from the Crystallography Open Database"}, "ground_state": {"method": "r²SCAN", "program": "dft", "energy_above_hull_meV_per_atom": 33, "magnetic_order": "none"}, "notes_on_the_results": {"notes": ["As a check, a set that samples the zone more coarsely (one special wavevector, in a supercell of 26 atoms) gives a mean coefficient of 5.9 × 10⁻⁶/K and a mean Grüneisen parameter of 1.45, both at 300 K. Along an axis the two sets' coefficients differ by up to 0.8 × 10⁻⁶/K. Both sets were chosen by the learned potentials PET-OMAD and PET-MAD, which give 5.8 and 5.8 × 10⁻⁶/K for the mean coefficient at 300 K, on structures that the potentials relaxed and DFT didn't.", "In the coarser set of wavevectors, the Grüneisen parameters of the groups of modes differ by up to 0.08, and their mean frequencies by up to 14%.", "Modes with a negative Grüneisen parameter cancel under 1% of what the rest adds to the mean coefficient. In the coarser set that share is 0%.", "In DFT the crystal has no imaginary mode at the wavevectors that were calculated for these numbers, near the volume that zero-point motion gives it. The electrons are smeared by 0.25 eV, which can hide an instability that comes from states near the Fermi level. The crystal is stable throughout the zone in the learned potentials PET-OMAD, PET-MAD and PET-OMat, on structures that the potentials relaxed and DFT didn't.", "A separate calculation of its harmonic spectrum, by frozen waves, found no imaginary mode at its own wavevectors.", "The remaining notes are on the crystal's structure and ground state.", "The crystal's relaxation began in space group R3m with 13 atoms in the primitive cell, and ended within 0.03 Å of the higher symmetry of space group R-3m."]}, "run_times": {"this_property": ["The learned potential PET-OMAD, relaxation, and quasi-harmonic phonons in supercells (13-atom unit cell): 87 s on 4 vCPUs (AMD EPYC).", "The learned potential PET-MAD, relaxation, and quasi-harmonic phonons in supercells (13-atom unit cell): 2.1 min on 4 vCPUs (AMD EPYC).", "The learned potential PET-OMat, relaxation, and quasi-harmonic phonons in supercells (13-atom unit cell): 92 s on 4 vCPUs (AMD EPYC).", "r²SCAN single point, 22 runs (13 atoms, 242 k-points): 9 to 12 s each on 4 vCPUs (AMD EPYC), summing to 3.9 min.", "r²SCAN single point, 136 runs: from 10 s (26 atoms, 84 k-points) to 73 s (52 atoms, 50 k-points, 552 eV cutoff) on 16 vCPUs, summing to 66 min.", "Together these used 18 vCPU-hours."]}}